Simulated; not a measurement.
{"formula": "NaCaBi", "space_group": "P-62m", "property": "spin–orbit splittings at the band edges", "method": {"name": "r²SCAN with spin–orbit coupling", "program": "dft", "known_error": "In our tests on 11 semiconductors with no atom heavier than tellurium, r²SCAN's split-off energies were typically 5% under the measured ones (in Carrier and Wei, arXiv:cond-mat/0403409), while its gaps are usually too narrow, and its spin splittings have had only one test against measurement (Sakano et al., arXiv:1205.3005)."}, "notes": ["The bands, and so the gap, were made self-consistent with spin–orbit coupling, with no atom moved.", "The remaining notes are on the crystal's structure and ground state.", "The ground state's two gaps alone don't show whether spin–orbit coupling has inverted the bands.", "Without spin–orbit coupling, the gap in r²SCAN+rVV10 of a compound of Pb, Bi or Po can be far wider than the real one, as it is in PbTe and Bi₂Te₃.", "With spin–orbit coupling a gap in r²SCAN+rVV10 is usually too narrow, unless the bands are inverted, so it needn't be nearer the real one than the gap without."], "caution": "Some of these results are doubtful; see the notes after them.", "values": {"r²SCAN_gap_without_the_coupling_eV": 0.81, "r²SCAN_gap_with_the_coupling_eV": 0.42, "valence_top_at": "Γ", "conduction_bottom_at": "Γ", "valence_spin_splitting_meV": 0, "valence_spin_splitting_coefficient_α_eV_Å": "under 0.05", "conduction_spin_splitting_meV": 0, "conduction_spin_splitting_coefficient_α_eV_Å": "under 0.05"}, "structure": {"cell": {"a": 8.096, "c": 4.753}, "sites": [["Na", "3f", 0.2434, 0, 0], ["Ca", "3g", 0.5846, 0, 0.5], ["Bi", "1b", 0, 0, 0.5], ["Bi", "2c", "1/3", "2/3", 0]], "relaxed_in": "r²SCAN+rVV10", "starting_structure": "a calculated one, made by putting other elements into a structure from the Materials Project or the Crystallography Open Database and relaxing it with the learned potential PET-OMat"}, "ground_state": {"method": "r²SCAN+rVV10", "program": "dft", "energy_above_hull_meV_per_atom": 0, "magnetic_order": "none"}, "notes_on_the_results": {"notes": ["In so narrow a gap the coupling may have inverted the bands, which this calculation doesn't check.", "Without the coupling, the valence edge at Γ has three levels within 252 meV. With it, the second pair of levels there lies 172 meV lower than the first, and the third 925 meV lower. The closest fit to one threefold level has a split-off energy of 817 meV. That doesn't count as a value, since without the coupling another level lies 444 meV lower, and the coupling here may be strong enough to mingle the two.", "Without the coupling, the conduction edge isn't a threefold level that lies clear of the other bands, so it gets no split-off energy.", "Spins at the valence edge: the band's two branches lie within 1 meV of each other. Near Γ they have no splitting that is linear in k, or one with a coefficient under 0.05 eV Å.", "Spins at the conduction edge: the band's two branches lie within 1 meV of each other. Near Γ they have no splitting that is linear in k, or one with a coefficient under 0.05 eV Å."]}, "run_times": {"this_property": ["r²SCAN single point, 2 runs (9 atoms): 5 s (45 k-points) and 9 s (200 k-points) on 4 vCPUs (AMD EPYC).", "r²SCAN single point with band energies, 2 runs (9 atoms, 112 k-points): 7 s (bands at 3 k-points) and 18 s (bands at 72 k-points) on 4 vCPUs (AMD EPYC).", "r²SCAN+SOC single point with band energies (9 atoms, 96 k-points, with a search for the band edges over many further k-points): 43 s on 16 vCPUs (Intel Xeon).", "Together these used 14 vCPU-minutes."]}}